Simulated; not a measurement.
{"formula": "RbTiI3", "space_group": "P1", "property": "Bader charges", "method": {"name": "r²SCAN+U+rVV10 (U = 1.4 eV on Ti), with Bader's analysis of the density", "program": "our DFT code", "known_error": "In our tests on over 100 crystals, our DFT code's and VASP's mean charges of an element differed by 0.01 e in the median, and by about 0.3 e at most, in perchlorates, where our DFT code's match a calculation with all the electrons."}, "notes": ["A Bader charge is not an oxidation state: in a salt it's usually smaller, and in an alloy it also counts how the atoms share the space.", "Our own script averages the atoms' charges, and gives any maximum of the density on a bond between two like atoms of a non-metal or metalloid to those atoms.", "The values leave out spin–orbit coupling.", "The remaining notes are on the crystal's structure and ground state.", "In our tests on five chlorides and bromides, the gap in r²SCAN with a U was up to 1.5 eV too narrow.", "r²SCAN+U+rVV10 can choose the wrong magnetic order, or give one to a crystal that really has none.", "With a U, an order of the d orbitals can distort a crystal far more than it really does."], "values": {"mean_charges_e": {"Rb": 0.86, "Ti": 1.36, "I": -0.74}, "mean_basin_volumes_Å3": {"Rb": 31.7, "Ti": 13.5, "I": 49.8}}, "structure": {"cell": {"a": 6.936, "b": 13.943, "c": 24.178, "alpha": 89.93, "beta": 89.96, "gamma": 89.87}, "sites": [["Rb", "1a", 0, 0, 0], ["Rb", "1a", 0.0001, 0.0038, 0.3411], ["Rb", "1a", 0.0014, 0.4893, 0.1717], ["Rb", "1a", 0.0006, 0.4988, 0.4996], ["Rb", "1a", 0.0011, 0.5037, 0.8405], ["Rb", "1a", 0.003, 0.9909, 0.6715], ["Rb", "1a", 0.4977, 0.6574, 0.0002], ["Rb", "1a", 0.5003, 0.1584, 0.5008], ["Rb", "1a", 0.5004, 0.6728, 0.6698], ["Rb", "1a", 0.5006, 0.1733, 0.1704], ["Rb", "1a", 0.5033, 0.6624, 0.341], ["Rb", "1a", 0.5041, 0.164, 0.8407], ["Ti", "1a", 0.1991, 0.831, 0.5036], ["Ti", "1a", 0.1995, 0.331, 0.0039], ["Ti", "1a", 0.2006, 0.8314, 0.8373], ["Ti", "1a", 0.204, 0.3312, 0.3374], ["Ti", "1a", 0.3539, 0.3314, 0.671], ["Ti", "1a", 0.3551, 0.8313, 0.171], ["Ti", "1a", 0.6984, 0.8313, 0.8374], ["Ti", "1a", 0.7012, 0.8308, 0.5035], ["Ti", "1a", 0.7017, 0.3311, 0.0036], ["Ti", "1a", 0.7017, 0.3312, 0.3375], ["Ti", "1a", 0.8539, 0.3312, 0.671], ["Ti", "1a", 0.8551, 0.8311, 0.171], ["I", "1a", 0.1038, 0.2704, 0.58], ["I", "1a", 0.1041, 0.4982, 0.6865], ["I", "1a", 0.1048, 0.7719, 0.0796], ["I", "1a", 0.1054, 0.9979, 0.1873], ["I", "1a", 0.1066, 0.2231, 0.7462], ["I", "1a", 0.108, 0.7219, 0.2456], ["I", "1a", 0.4468, 0.9277, 0.4237], ["I", "1a", 0.4473, 0.9321, 0.7584], ["I", "1a", 0.4494, 0.4052, 0.0911], ["I", "1a", 0.4489, 0.4269, 0.9233], ["I", "1a", 0.449, 0.8979, 0.9274], ["I", "1a", 0.4499, 0.6627, 0.4958], ["I", "1a", 0.4506, 0.1629, 0.9949], ["I", "1a", 0.4508, 0.4311, 0.258], ["I", "1a", 0.4508, 0.9042, 0.5914], ["I", "1a", 0.4522, 0.3987, 0.4272], ["I", "1a", 0.4517, 0.6627, 0.8256], ["I", "1a", 0.4552, 0.1625, 0.3263], ["I", "1a", 0.603, 0.4391, 0.5956], ["I", "1a", 0.604, 0.9405, 0.0962], ["I", "1a", 0.6053, 0.1644, 0.6552], ["I", "1a", 0.6063, 0.3923, 0.7619], ["I", "1a", 0.6066, 0.6646, 0.1543], ["I", "1a", 0.6073, 0.8907, 0.2623], ["I", "1a", 0.9458, 0.9995, 0.8458], ["I", "1a", 0.9492, 0.4994, 0.3454], ["I", "1a", 0.949, 0.7592, 0.7493], ["I", "1a", 0.9488, 0.763, 0.414], ["I", "1a", 0.949, 0.9996, 0.515], ["I", "1a", 0.9504, 0.2302, 0.0828], ["I", "1a", 0.9495, 0.4996, 0.0159], ["I", "1a", 0.9513, 0.2625, 0.9144], ["I", "1a", 0.9509, 0.7353, 0.9177], ["I", "1a", 0.9524, 0.258, 0.2498], ["I", "1a", 0.952, 0.7292, 0.5822], ["I", "1a", 0.9542, 0.2362, 0.4181]], "relaxed_in": "r²SCAN+U+rVV10 (U = 1.4 eV on Ti)", "starting_structure": "a measured one from the Crystallography Open Database"}, "ground_state": {"method": "r²SCAN+U+rVV10", "program": "our DFT code", "energy_above_hull_meV_per_atom": 0, "magnetic_order": "ferrimagnetic"}, "notes_on_the_results": {"notes": ["The remaining notes are on the crystal's structure and ground state.", "The crystal's structure is within 0.1 Å of space group P6_3.", "The crystal's relaxation began in space group P6_3cm with 30 atoms in the primitive cell, and didn't keep that symmetry.", "Its opposed Ti moments are equal, as in an antiferromagnet, and it counts as ferrimagnetic only because no symmetry relates their sites."]}, "run_times": {"this_property": ["Our DFT code, r²SCAN+U+rVV10 single point with Bader charges (60 atoms, 16 k-points, spin-polarised): 13 min on 32 vCPUs (AMD EPYC)."]}}